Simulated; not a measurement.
{"fragment": "Al(N(CH3)2)Br", "formula": "AlC2H6NBr", "face": "γ-TiAl(110)", "about": "Part of a network of reactions for the thermal atomic layer deposition of TiAl on itself. The slab was cut from the crystal at rev-vdW-DF2's lattice (a = 2.808, c = 4.064 Å), and is 8.4 Å thick, with its lowest 57% of atoms held and Al outermost. Its indices are those of the usual four-atom cell, whose a is √2 times that one. In rev-vdW-DF2 it had the lowest surface energy, by only 1 to 3%, of 8 endings of 5 low-index faces that aren't polar, each in its smallest cell, at chemical potentials midway between those of the film's equilibria with its two neighbouring solids. In rev-vdW-DF2's tests of this slab with Cl, CO and an adatom, a finer k-mesh than the energies' moved an energy of adsorption by up to 0.02 eV (1.3%), a wider cell (where the site was the same) by 0.02 eV (1.4%), and more held layers by 0.09 eV (6.0%), where the percentages are of those energies' mean size. The film is taken to be this form of the crystal, though it may grow in another, or be amorphous. The clean slab has no moment in rev-vdW-DF2, but r²SCAN+rVV10 has a magnetic state that is 5 meV an atom lower, which isn't used.", "method": "Plane-wave PAW DFT. rev-vdW-DF2 made the structures and vibrations, from starts that learned potentials proposed, and r²SCAN+rVV10, optB88-vdW and RPBE are single points on those structures. optB88-vdW is close kin to rev-vdW-DF2, so their agreement shows little, and RPBE has no dispersion, so it binds large fragments too weakly. A star marks what is adsorbed. Each fragment is alone in its cell on a clean face, where a film that grows is crowded and rough. Energies are electronic, with no zero-point energy unless they say so. The slab is Al48Ti36, with its lowest 48 atoms held, in a cell of 1.37 nm² by 27.5 Å, with a dipole correction. Its k-mesh is 2×2 shifted for structures and 3×3 for energies, which are extrapolated from a Gaussian smearing of 0.2 eV. Each energy had a search for lower electronic states. rev-vdW-DF2's also tested for a magnet, and the other methods have spin only where it found one. Free molecules and solids were relaxed in rev-vdW-DF2 too, in cells and meshes of their own, and each method has one cutoff for them and the slab. Atoms count as bonded within 1.22 times the sum of their covalent radii plus 0.1 Å, and hollows of different stacking aren't told apart. Wavenumbers are with the slab held still, so by the reduced mass the stretch of a bond to one of its atoms is too low, by up to about half where that atom is much the lighter.", "search": "The learned potential PET-MAD relaxed 112 starts, which were made by docking it at random sites. It then tried 96 changes to the lowest. Another learned potential relaxed 144 more starts. DFT relaxed 3 of the proposed structures.", "known_errors": ["Against 9 binding energies of H, O and small molecules on Ru, Rh and Ir, derived from measurements, the mean absolute error was 0.33 eV (29% of the mean size) in rev-vdW-DF2, 0.49 (43%) in r²SCAN+rVV10, 0.33 (29%) in optB88-vdW and 0.29 (25%) in RPBE. In rev-vdW-DF2, all of them were too strong. RPBE's error is mostly that of NH₃ and two alkanes, which it binds too weakly or not at all. In rev-vdW-DF2, 7 differences between them of over 0.2 eV (0.61 on average) were 25% off, and 100% had the right sign. So rev-vdW-DF2 missed our pass mark (0.2 eV and 25%, with differences under 50% off and 85% right in sign). Trends between faces are barely tested. No measured case had a halogen, a precursor or a large ligand, or was on Mo or a compound.", "In all 26 whole reactions that were checked against tabulated enthalpies (of metal halides, carbonyls and RuO₄), all four methods put the way from the gaseous precursor to the film too far uphill, by a mean 1.6 to 1.9 eV a molecule (47% to 57% of the mean size). Their spread doesn't show this error, and how it's shared among the steps is unknown.", "A random 75 early fragments were searched again, about three times as hard and from another seed. In rev-vdW-DF2 that found a state over 0.1 eV lower (3% of a mean formation energy) in 6 of them, by at most 0.8 eV. The larger ones among them had had about 50 to 65 starts on PET-MAD, where later ones have 112."], "first_starts_that_became_something_else_on_PET-MAD": {"Al(N(CH3)2)* + Br*": 2}, "formation_energy_eV": {"reaction": "Al(solid) + HBr(g) + 2 CH4(g) + NH3(g) → Al(N(CH3)2)Br* + 3 H2(g)", "rev-vdW-DF2": -1.5, "r²SCAN+rVV10": -1.44, "optB88-vdW": -1.72, "RPBE": -0.18, "range": "1.54 eV, 127% of their mean size (0.28 eV without RPBE)", "signs": "agree"}, "in_rev-vdW-DF2": {"bonded": "Al to 4 Al and 1 Ti; N to 1 Al", "bonds_to_the_slab_Å": {"Al1–Ti(s)": [2.61], "Al1–Al(s)": [2.73, 2.84, 2.89, 2.95], "N7–Al(s)": [2.03]}, "own_bonds_Å": {"Al1–Br2": 2.35, "Al1–N7": 1.97, "C3–N7": 1.48, "N7–C8": 1.48}, "bader_charge_e": -0.7, "bader_charges_e": {"Al1": 0.99, "Br2": -0.78, "C3": 0.29, "N7": -1.51, "C8": 0.28}, "work_function_eV": {"clean": 4.29, "with_it": 4.22}, "d_band_centre_of_the_bonded_atoms_when_clean_eV": 1.13, "largest_move_of_a_slab_atom_Å": 0.23, "structure_Å": "Al1 0.00 0.00 1.31; Br2 1.14 -0.94 3.14; C3 -2.38 0.42 2.97; H4 -3.23 1.08 3.21; H5 -1.90 0.11 3.91; H6 -2.78 -0.48 2.47; N7 -1.42 1.12 2.10; C8 -0.91 2.31 2.80; H9 -0.17 2.84 2.18; H10 -0.44 2.02 3.76; H11 -1.73 3.02 3.02; Ti(s) 0.09 -0.05 -1.30; Al(s) -2.00 -1.48 -0.06; Al(s) 2.21 -1.45 0.01; Al(s) -2.06 1.40 0.19; Al(s) 2.19 1.35 0.00"}, "run_times": ["a search for a fragment's poses with the learned potential PET-MAD (95 atoms): 982 s on 16 vCPUs (Intel Xeon).", "relaxations with a learned potential, and not DFT (95 atoms): 38 s on one shared H100.", "rev-vdW-DF2 relaxation of a slab, 4 runs (84 to 95 atoms): 24 to 218 s each on 16 vCPUs (AMD EPYC, Intel Xeon).", "rev-vdW-DF2 single point on a slab, with a search for lower electronic states, 3 runs (84 to 95 atoms): 22 to 549 s each on 16 vCPUs (AMD EPYC, Intel Xeon).", "r²SCAN+rVV10 single point on a slab, with a search for lower electronic states, 2 runs (84 to 95 atoms): 122 to 173 s each on 16 vCPUs (AMD EPYC).", "optB88-vdW single point on a slab, with a search for lower electronic states, 2 runs (84 to 95 atoms): 37 to 91 s each on 16 vCPUs (AMD EPYC).", "RPBE single point on a slab, with a search for lower electronic states, 2 runs (84 to 95 atoms): 27 to 49 s each on 16 vCPUs (AMD EPYC).", "rev-vdW-DF2 force constants of an adsorbate by finite differences in the DFT code, 2 runs (95 atoms): 521 to 607 s each on 16 vCPUs (AMD EPYC)."]}